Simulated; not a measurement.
{"formula": "CuPdO2", "space_group": "Pmmm", "property": "magnetocrystalline anisotropy and orbital moments", "method": {"name": "r²SCAN with spin–orbit coupling, by second variation with a local stand-in for r²SCAN's exchange–correlation kernel in the spins' response", "program": "dft", "known_error": "On 20 ferromagnetic metals in our tests, given their measured structures and orders, it had the measured easy direction for 15 and the anisotropy constant within a factor of two for 10, but another order can reverse its sign."}, "notes": ["These values belong to the calculated collinear order, which may well not be the real one, and another order would have others.", "The finest k-mesh has 4,000 points, with 63 empty bands and a smearing of 0.1 eV.", "The remaining notes are on the crystal's structure and ground state.", "r²SCAN+U can choose the wrong magnetic order, or give one to a crystal that really has none."], "caution": "The crystal's structure or ground state is in some doubt; see the notes after the results.", "values": {"anisotropy_constant_MJ_per_m3": null}, "structure": {"cell": {"a": 2.956, "b": 3.015, "c": 5.253}, "sites": [["Cu", "1a", 0, 0, 0], ["Pd", "1h", 0.5, 0.5, 0.5], ["O", "2s", 0.5, 0, 0.2409]], "relaxed_in": "r²SCAN+U (U = 3 eV on Cu)", "starting_structure": "a calculated one from the Open Quantum Materials Database"}, "ground_state": {"method": "r²SCAN+U", "program": "dft", "energy_above_hull_meV_per_atom": 60, "magnetic_order": "antiferromagnetic"}, "notes_on_the_results": {"notes": ["None of the figures below is given as a value, since it is an oxide or a halide that comes out as a metal, which is often false and then spoils the anisotropy.", "Spin–orbit coupling is added to the collinear state by second variation. In r²SCAN the spin moments within atomic spheres are Cu ±0.50 μB. This calculation leaves out the U, so its moments and gap differ from the ground state's.", "The easiest direction comes out as a. Spins along c cost 0.0130 meV per magnetic atom more, and along b, the hardest, 0.3168. The barrier between the first two is K = 0.044 MJ/m³, to within about 0.007 from the k-points and their smearing.", "Orbital moments within atomic spheres, in second variation, with the spins along a and then along c, and positive where parallel to the atom's spin: Cu 0.014 and 0.018 μB.", "In the calculated order, spins are opposed in all of the Cu–Cu pairs at 2.96 Å and in all at 3.01 Å. The real crystal's pattern can be another.", "The remaining notes are on the crystal's structure and ground state.", "The crystal lies 60 meV per atom above another structure of this formula, one from the Materials Project in space group Pmna.", "The crystal comes out as a metal with its U, which suits insulators: a U favours moments, and an order of charges or orbitals that would open a gap can be missed."]}, "run_times": {"this_property": ["r²SCAN single point with force-theorem magnetic anisotropy, 2 runs (8 atoms, 500 k-points, spin-polarised): 16 s and 64 s (4,000-point k-mesh for the non-self-consistent bands) on 16 vCPUs.", "pymatgen, Ewald sums of magnetic dipoles: 1 s on 4 vCPUs (Intel Xeon).", "Together these used 21 vCPU-minutes."]}}